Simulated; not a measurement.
{"formula": "AgAlO2", "space_group": "R-3m", "property": "electronic permittivity and Born charges", "method": {"name": "HSE06 perturbation theory, with the ions held, on the structure from r²SCAN", "program": "dft", "known_error": "In our tests of HSE06 on 19 crystals without moments, the electronic permittivity was typically 2% from the measured one, and at worst 35% too low."}, "notes": ["The indices and the reflectance, at normal incidence, hold well below the gap and above the vibrations, and the polarisability is by Clausius and Mossotti's relation. A single permittivity is a mean over directions, and the single index and the reflectance follow from the mean electronic permittivity. The principal indices are listed lowest first, and the birefringence is their spread.", "Tensors have x along a and y in the plane of a and b, and a Born tensor is that of the atom at its site's listed position, with a row for each direction of the field.", "The structure's stability wasn't tested in HSE06.", "The remaining notes are on the crystal's structure and ground state.", "r²SCAN puts Cu's and Ag's filled d levels too high, so such a compound's gap is typically 0.8 to 1.5 eV too narrow, and can close."], "structure": {"cell": {"a": 2.88, "c": 18.39}, "sites": [["Ag", "3a", 0, 0, 0], ["Al", "3b", 0, 0, 0.5], ["O", "6c", 0, 0, 0.1148]], "relaxed_in": "r²SCAN", "starting_structure": "a calculated one from the Materials Cloud three-dimensional crystals database, as copied in the data set Massive Atomic Diversity"}, "values": {"electronic_permittivity": 4.89, "refractive_index": 2.21, "principal_refractive_indices": [2.15, 2.24, 2.24], "birefringence": 0.09, "reflectance_below_the_gap": 0.142, "electronic_polarisability_Å3_per_formula_unit": 5.93, "electronic_permittivity_tensor": [[5.02, 0, 0], [0, 5.02, 0], [0, 0, 4.62]], "born_charges_e": [{"site": "Ag", "mean": 1.17, "tensor": [[0.87, 0, 0], [0, 0.87, 0], [0, 0, 1.77]]}, {"site": "Al", "mean": 3.09, "tensor": [[3.13, 0, 0], [0, 3.13, 0], [0, 0, 3.01]]}, {"site": "O", "mean": -2.13, "tensor": [[-2.0, 0, 0], [0, -2.0, 0], [0, 0, -2.39]]}]}, "ground_state": {"method": "r²SCAN", "program": "dft", "energy_above_hull_meV_per_atom": 0, "magnetic_order": "none"}, "run_times": {"this_property": ["HSE06 single point (4 atoms, 64 k-points): 5 s on 16 vCPUs (AMD EPYC).", "HSE06 DFPT permittivity and Born charges with their ground state, 2 runs (4 atoms): 45 s (64 k-points) and 3.2 min (256 k-points, 256-point k-mesh for the field's response in a reduced basis, 48-point k-mesh for the exact exchange in that response) on 16 vCPUs (Intel Xeon).", "Together these used 65 vCPU-minutes."]}}